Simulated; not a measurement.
{"material": "rutile TiO₂ with 1 Si for Ti in 8 formula units, as a (001) film at 0% biaxial strain", "wanted": "its permittivity, soft modes and gap, as a capacitor's dielectric", "series": ["rutile TiO₂ with 1 M for Ti in 8 formula units, as a (001) film at 0% biaxial strain: M changes", "rutile TiO₂ with 1 Si for Ti in 8 formula units, as a (hkl) film at 0% biaxial strain: the film's plane changes", "rutile TiO₂ with 1 Si for Ti in 8 formula units, as a (001) film under biaxial strain: the strain changes"], "method": "Plane-wave PAW DFT in VASP 6.6.1 (a patched build, r10), at 0 K and without spin, in a neutral periodic cell, Ti₇SiO₁₆. It has a cutoff of 600 eV, mostly the GW potentials, a correction for Pulay stress, and 16 k-points, moved a quarter of a step off Γ. The learned potential PET-MAD searched for distortions from 33 shaken starts, and PBEsol relaxed its lowest 2 minima and went on from the lowest. Each functional relaxed the atoms and the lattice itself, and went on downhill wherever a vibration at Γ was unstable, alone or with a strain, whose stiffness was taken from the learned potential. So only distortions with this cell's period were tried. The film is a bulk cell with no surfaces, which can stretch and shear out of its plane. Its strain is counted from the stress-free cell's lattice in the same functional, with the shear that its dopants' order gives it, and is positive in tension. Force constants are by central differences: along all 69 directions in PBEsol, and along the soft and polar ones (11 in r²SCAN+rVV10 and 11 in the LDA) in the others, with PBEsol's between the rest. Optical permittivities and Born charges are by perturbation theory, which VASP doesn't have for meta-GGAs. So each permittivity that is labelled r²SCAN+rVV10 has that functional's structure and forces, but PBEsol's optical part and Born charges on that structure. For fields of 1 MV/cm, the atoms are relaxed at fixed strain under the field's forces on their zero-field Born charges, with the symmetry that the field leaves. Gaps are on a finer mesh through Γ. A hybrid's is for the r²SCAN+rVV10 structure, as PBEsol's gap there plus the hybrid's change from it on a coarse mesh. The dielectric-dependent hybrid is PBE0 with its share of exact exchange set to 1 over PBEsol's mean optical permittivity there.", "definitions": "Permittivities are relative and at fixed strain, for one domain with classical ions at 0 K, and have no part from moving walls, hopping defects or carriers. a, b and c are the conventional axes of the ideal rutile structure, as this cell deforms them. Where it shears them, values along a, b and c are along the three perpendicular directions that lie nearest to them. A mean is a third of the trace. A numerical range is for every force constant being 0.1 eV/Å² stiffer or softer, and a permittivity is given as over a value where a direction that carries a dipole is too flat to resolve. The permittivity between two fields is the change in electric displacement over the change in field, each applied to the relaxed cell. An axis's soft mode is the lowest transverse vibration that gives at least a tenth of the ions' permittivity along it, or else the one that gives most. Where several give about a tenth, a slight change in the forces can change which that is. Even with no strain, a film's plane can split equal vibrations, and so their share. A negative frequency is an imaginary one. A polar distortion is one that allows a polarisation which the ions on their ideal sites wouldn't, and may be only a dopant's off-centring. Shifts are from the nearest ideal sites, less the anions' mean shift. Their polarisation has no part from the electrons, and includes that of the atoms that move around a dopant or vacancy, which isn't ferroelectricity. Space groups hold within 0.012 Å, and coordinations are Hoppe's effective ones. A cell's framework is the bonds of the cations on Ti's sites, up to 1.3 times each one's mean length. The cell counts as its phase while it keeps most of the ideal framework's bonds, gains few others, and keeps roughly its shape, so it may be tilted, distorted, or rebuilt around a dopant.", "known_errors": ["Against measurements, where the first method is judged by marks that were set beforehand. In these checks alone, a cell with any polar distortion counts as having a 1/ε of 0, since none of the measured crystals is ferroelectric.", "1/ε of rutile, anatase, SnO₂ and GeO₂ at room temperature, in r²SCAN+rVV10, PBEsol and the LDA: 7 values are off by a mean 27%, 31% and 21%, or with signs −23%, −31% and −19% (mark 20%). That misses.", "1/ε of rutile, titanates and BaZrO₃ under 50 K, in r²SCAN+rVV10, PBEsol and the LDA: 6 values are off by a mean 32%, 49% and 31%, or with signs −27%, −49% and −2.7% (mark 20%). That misses.", "1/ε between undoped oxides or their axes, in r²SCAN+rVV10, PBEsol and the LDA: 20 changes are off by 23%, 24% and 26% of their mean size (mark 50%); the sign is right in 20, 20 and 20 of 20 (mark 80%). That passes. Scored again afterwards, with each polar cell's own permittivity: 20 changes are off by 24%, 26% and 26% of their mean size; the sign is right in 20, 19 and 20 of 20.", "1/ε with doping or alloying, in rutile, perovskites and MgO, where Al in rutile has only a sign, in r²SCAN+rVV10, PBEsol and the LDA: 7 changes are off by 132%, 122% and 136% of their mean size (mark 50%); the sign is right in 8, 5 and 7 of 10 (mark 80%). That misses. Scored again afterwards, with each polar cell's own permittivity: 7 changes are off by 62%, 72% and 63% of their mean size; the sign is right in 8, 6 and 7 of 10.", "Anatase's soft mode under strain, with no measurement on strained rutile, in r²SCAN+rVV10, PBEsol and the LDA: 3 changes are off by 113%, 121% and 62% of their mean size (mark 50%); the sign is right in 3, 3 and 3 of 3 (mark 100%). That misses.", "SrTiO₃'s permittivity between ±1 MV/cm at room temperature, from a fit that is probably extrapolated, and which of two directions in rutile a field lowers more, in r²SCAN+rVV10, PBEsol and the LDA: 1 value is off by 39%, 54% and 17%, or with signs 39%, 54% and 17% (mark 30%); the sign is right in 1, 1 and 1 of 1 (mark 100%). That misses.", "Undoped oxides' soft modes at room temperature, in r²SCAN+rVV10, PBEsol and the LDA: 11 values are off by a mean 17%, 27% and 15%, or with signs −14%, −27% and −9% (mark 15%). That misses.", "Lattice constants from rutile to RuO₂, IrO₂ and SnO₂, in r²SCAN+rVV10, PBEsol and the LDA: 6 changes are off by 10%, 17% and 16% of their mean size (mark 20%); the sign is right in 6, 6 and 6 of 6 (mark 100%). That passes.", "Undoped oxides' lattice constants at room temperature, in r²SCAN+rVV10, PBEsol and the LDA: 12 values are off by a mean 0.2%, 0.3% and 1.2%, or with signs −0.2%, −0.3% and −1.2% (mark 0.5%). That passes.", "Undoped oxides' optical permittivity, which for the first method is PBEsol's on its structure, in r²SCAN+rVV10, PBEsol and the LDA: 7 values are off by a mean 15%, 16% and 15%, or with signs 15%, 16% and 15% (mark 10%). That misses.", "Undoped oxides' gaps, mostly optical ones, in HSE06, the dielectric-dependent hybrid, r²SCAN+rVV10, PBEsol and the LDA: 18 values are off by a mean 8%, 6%, 29%, 42% and 40%, or with signs −2.6%, 3.0%, −29%, −42% and −40% (mark 10%); 11 changes are off by 38%, 20%, 38%, 48% and 43% of their mean size (mark 50%); the sign is right in 10, 11, 10, 9 and 10 of 11 (mark 80%). That passes.", "Undoped rutile TiO₂ is much too soft here. Its permittivity in r²SCAN+rVV10 is about 270 along a and 440 along c, against a measured 90 and 167 at room temperature, and 115 and 251 at 4 K (Samara and Peercy). So it probably turns polar too readily with strain or dopants. In PBEsol even the stress-free crystal distorts, by its vibration at (½, ½, ¼), which the real one doesn't.", "A ferroelectric cell's permittivity is that of one frozen domain. So a dopant or strain that makes it more polar can lower it here, and yet raise it at room temperature, by bringing the Curie point nearer. No such permittivity has a check against measurements.", "A finer k-mesh moved a soft mode's force constant by up to 0.1 eV/Å² in rutile, anatase and SrTiO₃, which is about 3% of a permittivity of 100, and 30% of one of 1,000. Equivalent axes can differ by as much. Four cases were repeated whole on finer meshes, which moved their gaps by under 1%.", "In the first 63 repeats in Quantum ESPRESSO, with other potentials, PBEsol's 1/ε differed by a median 3%. Soft crystals differed more: KTaO₃'s permittivity was about 330 here and 2,500 there, and BaO's 109 and 75.", "A doped cell is one arrangement, and not an average over them. So the arrangement, and the cell's shape, can decide the sign of a change, and of a trend with the share.", "The learned potential slightly favours polar forms. Of the first 135 cells that were searched again from another seed, two ended lower, by 1 and 4 meV per formula unit. "], "static_permittivity_normal_to_the_film": {"r²SCAN+rVV10": 118, "PBEsol": 150, "LDA": 123}, "static_permittivity_along_a_b_c": {"r²SCAN+rVV10": [85.1, 85.1, 118], "PBEsol": [88.7, 88.7, 150], "LDA": [80.6, 80.6, 123]}, "mean_static_permittivity": {"r²SCAN+rVV10": 96.2, "PBEsol": 109, "LDA": 94.6}, "principal_static_permittivities": {"r²SCAN+rVV10": [78.0, 91.9, 119], "PBEsol": [76.0, 100, 151], "LDA": [77.3, 83.6, 123]}, "optical_permittivity_along_a_b_c": {"PBEsol on the r²SCAN+rVV10 structure": [6.72, 6.72, 8.04], "PBEsol": [6.61, 6.61, 7.98], "LDA": [6.79, 6.79, 8.08]}, "normal to the film": {"static_permittivity's_numerical_range": {"r²SCAN+rVV10": [115, 122], "PBEsol": [144, 157], "LDA": [119, 127]}, "permittivity_between_fields_of_±1_MV_per_cm": {"r²SCAN+rVV10": 115, "PBEsol": 137, "LDA": 118}, "polarisation_gained_in_each_field_uC_per_cm2": {"r²SCAN+rVV10": [10.08, 10.08], "PBEsol": [12.04, 12.04], "LDA": [10.37, 10.37]}, "energy_stored_in_each_field_J_per_cm3": {"r²SCAN+rVV10": [4.95, 4.95], "PBEsol": [5.73, 5.73], "LDA": [5.08, 5.08]}}, "soft_mode_along_a_b_c_per_cm": {"r²SCAN+rVV10": [171, 171, 125], "PBEsol": [79, 79, 114], "LDA": [160, 160, 124]}, "its_share_of_the_ions'_permittivity": {"r²SCAN+rVV10": [0.24, 0.24, 0.37], "PBEsol": [0.13, 0.13, 0.48], "LDA": [0.29, 0.29, 0.4]}, "the_cell's_lowest_and_highest_optical_vibration_per_cm": {"PBEsol": [72, 812]}, "gap_eV": {"r²SCAN+rVV10": 2.22, "PBEsol": 1.86, "LDA": 1.81, "HSE06": 3.43, "dielectric-dependent hybrid": 3.14}, "dielectric-dependent_hybrid's_share_of_exact_exchange": 0.14, "space_group": {"r²SCAN+rVV10": "C2/m", "PBEsol": "C2/m", "LDA": "C2/m"}, "a_b_c_A": {"r²SCAN+rVV10": [4.539, 4.539, 2.921], "PBEsol": [4.551, 4.551, 2.913], "LDA": [4.506, 4.506, 2.895]}, "angles_deg": {"r²SCAN+rVV10": [89.9, 89.9, 89.8], "PBEsol": [89.9, 89.9, 89.7], "LDA": [90.0, 90.0, 89.9]}, "volume_per_formula_unit_A3": {"r²SCAN+rVV10": 30.09, "PBEsol": 30.16, "LDA": 29.39}, "mean_polar_shift_of_Ti_along_a_b_c_A": {"r²SCAN+rVV10": [0.0, 0.0, 0.0], "PBEsol": [0.0, 0.0, 0.0], "LDA": [0.0, 0.0, 0.0]}, "as_a_film": {"normal_along_a_b_c": [0.0, 0.0, 1.0], "mean_stress_in_the_plane_GPa": {"r²SCAN+rVV10": 0.0, "PBEsol": 0.0, "LDA": 0.0}, "energy_over_the_stress-free_cell_meV_per_formula_unit": {"r²SCAN+rVV10": 0.0, "PBEsol": 0.0, "LDA": 0.0}}, "what_explains_them_in_r²SCAN+rVV10": {"by_element": {"Ti": {"mean_bond_A": 1.944, "shortest_bond_A": 1.873, "coordination": 5.8, "largest_shift_A": 0.15, "mean_PBEsol_born_charge_along_a_b_c_e": [5.9, 5.9, 7.21]}, "Si": {"mean_bond_A": 1.807, "shortest_bond_A": 1.78, "coordination": 5.9, "largest_shift_A": 0.0, "mean_PBEsol_born_charge_along_a_b_c_e": [4.7, 4.7, 5.33]}, "O": {"largest_shift_A": 0.16, "mean_PBEsol_born_charge_along_a_b_c_e": [-2.87, -2.87, -3.49]}}, "framework's_bonds": {"ideal": 48, "lost": 0, "new": 0}, "valence_edge": {"over_the_mean_potential_at_the_oxygen_cores_eV": 122.89, "elements'_shares": {"O": 0.98}}, "conduction_edge": {"over_the_mean_potential_at_the_oxygen_cores_eV": 125.11, "elements'_shares": {"Ti": 0.92, "O": 0.07}}}, "changes": {"from": "rutile TiO₂ with 1 Si for Ti in 8 formula units, stress-free", "1000 over the mean static permittivity": {"r²SCAN+rVV10": 0.0, "PBEsol": 0.0, "LDA": 0.0, "methods_agree_on_the_sign": "too close to tell"}, "the gap, in eV": {"r²SCAN+rVV10": 0.0, "PBEsol": 0.0, "LDA": 0.0, "HSE06": 0.0, "dielectric-dependent hybrid": 0.0, "methods_agree_on_the_sign": "too close to tell"}}, "r²SCAN+rVV10_structure": {"cell_A": [[4.548, 4.548, 0.006], [4.531, -4.531, 0.0], [-4.543, -0.013, -5.845]], "fractional_positions": {"Ti": "0.3487 0.8715 0.7429; 0.9013 0.3785 0.7571; 0.2612 0.2485 0.4970; 0.6250 0.1250 0.2500; 0.9888 0.0015 0.0030; 0.7301 0.7486 0.4973; 0.5199 0.5014 0.0027", "Si": "0.1250 0.6250 0.2500", "O": "0.3752 0.1806 0.7521; 0.3752 0.5715 0.7521; 0.0514 0.7375 0.4751; 0.4243 0.7380 0.4761; 0.1250 0.3311 0.2500; 0.1250 0.9189 0.2500; 0.1986 0.5125 0.0249; 0.8748 0.0694 0.7479; 0.8748 0.6785 0.7479; 0.5597 0.2530 0.5060; 0.9491 0.2508 0.5016; 0.6250 0.4273 0.2500; 0.3009 0.9992 0.9984; 0.6903 0.9970 0.9940; 0.6250 0.8227 0.2500; 0.8257 0.5120 0.0239"}}, "run_times": ["a search with the learned potential PET-MAD, 2 runs (24 atoms): 66 to 70 s each on 16 vCPUs (Intel Xeon).", "PBEsol relaxation in VASP, 6 runs (24 atoms): 152 to 534 s each on 16 vCPUs (AMD EPYC, Intel Xeon).", "PBEsol forces on displaced atoms in VASP, 8 runs (24 atoms): 578 to 1,158 s each on 16 vCPUs (AMD EPYC, Intel Xeon).", "r²SCAN+rVV10 relaxation in VASP, 2 runs (24 atoms): 950 to 1,020 s each on 16 vCPUs (AMD EPYC).", "PBEsol permittivity and Born charges by perturbation theory in VASP, 3 runs (24 atoms): 822 to 1,327 s each on 16 vCPUs (AMD EPYC).", "r²SCAN+rVV10 forces on displaced atoms in VASP, 10 runs (24 atoms): 629 to 892 s each on 16 vCPUs (AMD EPYC).", "r²SCAN+rVV10 relaxation under constant forces in VASP (24 atoms): 1,535 s on 16 vCPUs (AMD EPYC).", "r²SCAN+rVV10 levels on a fine mesh in VASP (24 atoms): 340 s on 16 vCPUs (AMD EPYC).", "PBEsol relaxation under constant forces in VASP (24 atoms): 249 s on 16 vCPUs (AMD EPYC).", "PBEsol levels on a fine mesh in VASP, 3 runs (24 atoms): 146 to 305 s each on 16 vCPUs (AMD EPYC, Intel Xeon).", "LDA relaxation in VASP, 2 runs (24 atoms): 269 to 273 s each on 16 vCPUs (AMD EPYC, Intel Xeon).", "LDA forces on displaced atoms in VASP, 6 runs (24 atoms): 179 to 477 s each on 16 vCPUs (AMD EPYC, Intel Xeon).", "LDA permittivity and Born charges by perturbation theory in VASP (24 atoms): 1,025 s on 16 vCPUs (AMD EPYC).", "LDA relaxation under constant forces in VASP (24 atoms): 171 s on 16 vCPUs (Intel Xeon).", "LDA levels on a fine mesh in VASP (24 atoms): 173 s on 16 vCPUs (AMD EPYC).", "HSE06 single point in VASP, 2 runs (24 atoms): 583 to 740 s each on 32 vCPUs (AMD EPYC).", "dielectric-dependent hybrid single point in VASP (24 atoms): 324 s on 32 vCPUs (AMD EPYC)."]}